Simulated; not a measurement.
{"formula": "Ti2Ni2Au", "space_group": "P4/mbm", "property": "relaxed structure and formation energy", "method": {"name": "r²SCAN", "program": "our DFT code", "known_error": "On alloys and other crystals with few anions or none in our tests, it missed measured formation enthalpies by 0.05 eV per atom and volumes by 1.5% on average. Its competing phases and elements may have used any of our builds. Put on one zero, their energies agreed within 0.13 meV per atom in nine of ten, but about one magnetic run in fifty ended in another state."}, "notes": ["A learned potential took the relaxation's first steps, and DFT finished it. No distortion of lower symmetry was looked for, except any that an order of spins or orbitals brings, so the crystal may be unstable against one.", "The values with spin–orbit coupling rest on a further run, with no atom moved. All the others leave it out. In our tests on six compounds, our DFT code and VASP differed by 0.01 eV per atom on average in the coupling's effect on the formation energy.", "The hull is built from a list of measured and predicted phases of these elements, in the same method. Most of those were relaxed by a learned potential and then loosely by DFT, which in a few left the potential's cell as it was.", "In our tests the cohesive energies of 22 transition metals missed by 0.4 eV per atom on average, and a compound carries its elements' errors in proportion.", "The states at the Fermi level are averaged over about 0.1 eV.", "The formation energy is relative to ω-Ti (lower in r²SCAN than its usual form), ferromagnetic fcc Ni and fcc Au.", "Our list of phases has no other structure of this formula, so none was compared."], "structure": {"cell": {"a": 6.783, "c": 3.028}, "sites": [["Ti", "4g", 0.1696, 0.6696, 0], ["Ni", "4h", 0.3734, 0.8734, 0.5], ["Au", "2b", 0, 0, 0.5]], "relaxed_in": "r²SCAN", "before_relaxation": {"source": "a calculated one from the Alexandria database", "space_group": "P4/mbm", "cell": {"a": 6.853, "c": 3.048}, "sites": [["Ti", "4g", 0.1701, 0.6701, 0], ["Ni", "4h", 0.374, 0.874, 0.5], ["Au", "2b", 0, 0, 0.5]]}}, "values": {"formation_energy_eV_per_atom": -0.473, "energy_above_hull_meV_per_atom": 0, "cohesive_energy_eV_per_atom": 4.89, "band_gap_eV": 0.0, "states_at_fermi_level_per_eV_per_atom": 0.52, "unenhanced_sommerfeld_coefficient_mJ_per_K2_per_mol_of_atoms": 1.22, "density_g_per_cm3": 9.78, "volume_Å3_per_atom": 13.93, "magnetic_order": "none", "formation_energy_with_spin_orbit_eV_per_atom": -0.49, "band_gap_with_spin_orbit_eV": 0.0, "states_at_fermi_level_with_spin_orbit_per_eV_per_atom": 0.49, "dimensions_of_bonding": 3, "is_polar": false, "nearest_neighbours_Å": {"Ni–Ni": 2.43, "Ti–Ni": 2.47, "Ni–Au": 2.67}, "neighbours": {"Ti": "6 Ni (2 at 2.47 and 4 at 2.53 Å), 4 Au at 2.94 Å and 2 Ti at 3.03 Å", "Ni": "1 Ni at 2.43 Å, 6 Ti (2 at 2.47 and 4 at 2.53 Å) and 2 Au at 2.67 Å", "Au": "4 Ni at 2.67 Å, 8 Ti at 2.94 Å and 2 Au at 3.03 Å"}, "lowest_mixture_of_other_formulas": [{"formula": "TiNi3", "space_group": "P6_3/mmc", "share_of_atoms": 0.533, "formation_energy_eV_per_atom": -0.465, "structure_is_from": "the Materials Project"}, {"formula": "TiAu", "space_group": "Pmma", "share_of_atoms": 0.333, "formation_energy_eV_per_atom": -0.478, "structure_is_from": "the Materials Project"}, {"formula": "Ti3Au", "space_group": "Pm-3n", "share_of_atoms": 0.133, "formation_energy_eV_per_atom": -0.387, "structure_is_from": "the Materials Project"}], "energy_above_that_mixture_meV_per_atom": -14}, "notes_on_the_results": {"notes": ["The relaxed crystal is itself among the listed phases, one from Alexandria.", "No lower state came from starting with parallel or opposed spins."]}, "run_times": {"relaxation_and_ground_state": ["The learned potential PET-OMat, first guess at the structure, which DFT may not use (10 atoms): 9 s on 4 vCPUs (AMD EPYC).", "Our DFT code, r²SCAN single point, 11 runs: from 8 s (10 atoms, 72 k-points, spin-polarised) to 42 s (10 atoms, 216 k-points, spin-polarised, light settings) on 4 vCPUs, summing to 3.6 min.", "Our DFT code, r²SCAN relaxation (10 atoms, 256 k-points, 4 steps): 23 s on 4 vCPUs (Intel Xeon Platinum 8259CL).", "Our DFT code, r²SCAN single point with band energies (10 atoms, 288 k-points, bands at 169 k-points): 25 s on 4 vCPUs (Intel Xeon Platinum 8375C).", "Our DFT code, r²SCAN single point with density of states (10 atoms, 250 k-points, 2,000-point k-mesh for the density of states): 14 s on 4 vCPUs (Intel Xeon 6975P-C).", "Our DFT code, r²SCAN+SOC single point with density of states (10 atoms, 250 k-points, 2,000-point k-mesh for the density of states): 88 s on 4 vCPUs (AMD EPYC 9R45).", "Together these used 25 vCPU-minutes."]}}